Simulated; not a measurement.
{"what": "Modifying a surface, as before an etch: O replaced by S, on bare tetragonal SrTiO₃(001), TiO₂-ended", "coverage": "3 exchanges in the cell, which is 2.5 per nm², or 3/4 for each (1×1) cell of the unreconstructed face (a tetragonal cell, with twice the cubic one's area)", "series": "The coverage changes, through 1, 3, 6, 9, 12 and 18 in the cell.", "method": "Plane-wave PAW DFT in our DFT code, with a smooth cutoff centred on 570 eV, a Γ-centred 2×2 mesh, a dipole correction, and Gaussian smearing of 0.02 eV, extrapolated to zero. Slabs and gases were relaxed in r²SCAN+rVV10. RPBE, rev-vdW-DF2 and HSE06 are single points on the r²SCAN+rVV10 structures and lattice, and of those only rev-vdW-DF2 has dispersion. The cell keeps the untreated lattice, so a modified layer can be strained. Energies have no zero-point, thermal or spin–orbit terms, and none is a barrier. Each slab's energy had a search for lower electronic states, spin-polarised ones included (a lighter one in HSE06). Each gas is the lowest of a few shapes, in each functional's own lowest spin, which needn't be the measured ground state.", "starting_surface": "Sr₁₆Ti₂₄O₆₄, over 121.1 Å². The slab was cut from the bulk crystal, with 5 planes, of which the lowest 2 are held. Its back is bare and relaxed. This slab is the plain cut of the crystal's low-temperature form, and leaves out any reconstruction of the real face.", "search": "Basin hopping with short anneals, on the learned potentials PET-MAD-XS and PET-MAD-S (1.6), which have no spin, tried 5,224 structures, with the added atoms on the surface, in its bonds and beneath it. The lowest structures at a neighbouring coverage (after a further search) were also tried here, first on a learned potential. The structure shown was missed by this coverage's own search, and found by a further search from a neighbouring coverage's lowest. The surface's own atoms could move, but none was added or lost beyond the exchange, which fixes only the net composition. A structure didn't count if a molecule had come off, if two like added atoms had bonded, if one lay among the held atoms, or if it stood over 6 Å above the starting top. DFT calculated 20 of them and relaxed 13, with PET-MAD-S choosing the optimiser's steps. The lowest in this cell needn't be the real surface's form, nor one that it can reach.", "known_errors": "This surface's values haven't been checked against measurements. On elemental metals, r²SCAN+rVV10 overbound 14 measured adatoms by a mean 12% of their bonds (0.41 eV), and RPBE erred by 5%. Against nine measured enthalpies of reactions among main-group gases, the bare electronic energies were off by a mean 2% (0.16 eV) in r²SCAN+rVV10, 8% in RPBE, 5% in rev-vdW-DF2 and 2% in HSE06. Against four of tungsten's fluorides, which also lack spin–orbit coupling, r²SCAN+rVV10 overbound by a mean 7% (0.9 eV). Removal energies haven't been checked against measurements, and aren't etch rates. They can jump by several eV between coverages, with how well the hole heals. Of about 1,600 whose remaining atoms another calculation also reached, a fifth were over 10% lower with the rest in its lowest known form. RPBE's removal energies can be far below the others'. In one test each on Si, TiN and HfO₂, relaxing the slabs in RPBE at its own volume raised them by 1, 5 and 19% (up to 0.65 eV), which closed under a fifth of that difference. A second search, twice as hard and from another seed, ended over 0.05 eV a cell above or below the first in 3 of 78 plain overlayers, and in 33 of 76 rebuilt layers. Those 33 differed by a median 3% of the mean reaction energy (0.04 eV), and four by over 10%. On the same structures and one k-point, VASP differed from our DFT code by a mean 0.7% in both 173 reaction energies (0.01 eV) and 100 removal energies (0.03 eV). Lower structures can still have been missed. A rebuilt layer's shift of levels depends on the structure that its search ended in, which all the methods share. In 76 such layers a second search moved it by a mean 22% (0.24 eV) in r²SCAN+rVV10, and by up to 2 eV, with a change of sign. It moved 78 plain overlayers' shifts by a mean 4%, and seven of those by 0.05 to 0.5 eV.", "lowest_structure_in_r²SCAN+rVV10": "Back bonds broken in the cell, besides those of the atoms that were exchanged: 18. Added atoms that lie beneath a neighbour: 0. Atoms other than H, N, O, S and halogens that lie over 1.2 Å from the starting places that they best match: 1 Sr (up to 8.5 Å; 1 lifted by over 1.5 Å, and at most 4.0) and 2 Ti (up to 4.1 Å). New bonds among the surface's own atoms: 3 Sr–O and 4 Ti–O.", "reaction_energies_eV (negative is downhill)": [{"reaction": "O(surface) + H₂S(g) → S(surface) + H₂O(g)", "mean_from_the_starting_surface": {"r²SCAN+rVV10": -0.19, "RPBE": -0.86, "rev-vdW-DF2": -0.24, "HSE06": -0.7}, "methods_on_its_sign": "they agree", "mean_from_1_to_3_in_the_cell": {"r²SCAN+rVV10": -0.31, "RPBE": -0.19, "rev-vdW-DF2": -0.2, "HSE06": -0.42}}, {"reaction": "O(surface) + 1/2 S₂(g) → S(surface) + 1/2 O₂(g)", "mean_from_the_starting_surface": {"r²SCAN+rVV10": 1.48, "RPBE": 0.74, "rev-vdW-DF2": 1.41, "HSE06": 0.97}, "methods_on_its_sign": "they agree"}], "the_modified_layer": {"about": "All in r²SCAN+rVV10, as means over each group. For the surface's own atoms, two numbers are the values before and after the modification. Bonds are judged by distance. A back bond joins two of the starting surface's atoms, other than H and terminal groups, and counts as broken once it's 25% longer or another atom has gone into it. ICOHP (more negative for a stronger covalent bond, and not a bond energy) and the bond order ICOBI come from our DFT code's own, still provisional projection, and compare only between bonds of the same elements. Bader's charges are left out where their basins are in doubt. Löwdin's depend on the projection, and show only trends.", "added_atoms": [{"atoms": "2 S, bonded to 1 Sr and 2 Ti", "height_over_those_Å": 1.14, "Bader_charge_e": -1.18, "Löwdin_charge_e": -0.78, "S–Sr": {"length_Å": 2.869, "ICOHP_eV": -1.12, "ICOBI": 0.17}, "S–Ti": {"length_Å": 2.419, "range_Å": [2.29, 2.55], "ICOHP_eV": -3.53, "ICOBI": 0.77}}, {"atoms": "1 S, bonded to 4 Sr and 1 Ti", "height_over_those_Å": 1.09, "Bader_charge_e": -1.35, "Löwdin_charge_e": -1.08, "S–Ti": {"length_Å": 2.558, "ICOHP_eV": -2.81, "ICOBI": 0.62}, "S–Sr": {"length_Å": 2.978, "ICOHP_eV": -1.09, "ICOBI": 0.16}}], "lowest_and_highest_added_atom_over_the_starting_top_Å": [-1.3, 2.3], "mean_distance_to_the_nearest_like_added_atom_Å": {"S": 4.79}, "the_surface's_atoms": [{"atoms": "4 Sr, bonded to 1 S of the added atoms", "rise_Å": -0.18, "Bader_charge_e": [1.62, 1.6], "change_of_Löwdin_charge_e": -0.03, "back_bonds_an_atom": {"before": 8.0, "kept": 5.5, "broken": 1.0, "lost_in_the_exchange": 1.5, "new": {"O": 2.8}}, "kept_back_bonds": {"to": "O", "length_Å": [2.7, 2.707], "ICOHP_eV": [-0.57, -0.57], "ICOBI": [0.063, 0.064]}}, {"atoms": "1 lifted Sr, bonded to 2 S of the added atoms", "rise_Å": 4.03, "Bader_charge_e": [1.62, 1.61], "change_of_Löwdin_charge_e": 0.02, "back_bonds_an_atom": {"before": 8.0, "kept": 0.0, "broken": 8.0, "new": {"O": 3.0}}}, {"atoms": "5 Ti, bonded to 1 S of the added atoms", "rise_Å": 0.59, "Bader_charge_e": [2.3, 2.19], "change_of_Löwdin_charge_e": -0.09, "back_bonds_an_atom": {"before": 5.2, "kept": 3.2, "broken": 1.0, "lost_in_the_exchange": 1.0, "new": {"O": 0.6}}, "kept_back_bonds": {"to": "O", "length_Å": [1.931, 1.89], "ICOHP_eV": [-4.84, -5.3], "ICOBI": [0.758, 0.832]}}], "broken_back_bonds_in_the_cell": 18}, "levels_eV": {"about": "The edges are the highest filled and lowest empty levels on the mesh, from the vacuum over the top face. The whole slab's are often states of its untreated back, so the upper half's take only levels with a third or more of their weight above about the starting slab's middle, and can jump by 1 eV or more as a level crosses that share. They are a thin slab's, which may be surface states, and aren't the bulk's ionisation energy or electron affinity.", "edges": {"r²SCAN+rVV10": {"before": {"whole_slab": [-5.5, -3.78], "upper_half": [-5.5, -3.78]}, "after": {"whole_slab": [-5.37, -3.73], "upper_half": [-6.17, -3.73]}}, "HSE06": {"before": {"whole_slab": [-6.16, -3.3], "upper_half": [-6.16, -3.3]}, "after": {"whole_slab": [-6.06, -3.27], "upper_half": [-6.6, -3.27]}}}, "rise_of_the_vacuum_level_over_the_held_atoms'_potential": {"r²SCAN+rVV10": -0.13, "RPBE": -0.06, "rev-vdW-DF2": -0.18, "HSE06": -0.1}}, "other_structures": {"others_that_r²SCAN+rVV10_relaxed_to_within_0.01_to_0.2_eV_a_cell": 0, "some_with_other_sites_or_bonds (which needn't be the next lowest)": [{"r²SCAN+rVV10_energy_above_this_one_eV_a_cell": 0.32, "added_atoms": "1 S bonded to 1 Sr and 1 Ti; 1 S bonded to 1 Sr and 2 Ti; 1 S bonded to 4 Sr and 1 Ti. Broken bonds of the surface's own: 15. New ones: 5."}, {"r²SCAN+rVV10_energy_above_this_one_eV_a_cell": 0.66, "added_atoms": "3 S bonded to 2 Ti. Broken bonds of the surface's own: 5. New ones: 2."}, {"r²SCAN+rVV10_energy_above_this_one_eV_a_cell": 1.09, "added_atoms": "3 S bonded to 2 Ti. Broken bonds of the surface's own: 0."}]}, "structure": {"about": "Relaxed in r²SCAN+rVV10, in Cartesian Å, and without its 40 deepest atoms.", "cell": [[11.005, 0.0, 0.0], [0.0, 11.005, 0.0], [0.0, 0.0, 27.0]], "added": ["S 0.85 5.31 12.09", "S 0.86 0.20 12.09", "S 2.72 2.75 8.49"], "others": ["Sr 10.56 2.75 11.98", "O 8.23 2.76 11.80", "O 2.71 8.25 11.70", "Ti 2.45 6.57 11.04", "Ti 2.45 9.93 11.04", "O 3.99 5.79 10.43", "O 3.98 10.71 10.42", "Ti 8.09 2.75 10.12", "O 6.89 6.89 9.97", "O 6.88 9.61 9.96", "O 9.76 1.44 9.94", "O 9.76 4.08 9.93", "Ti 10.75 5.61 9.82", "Ti 10.75 10.91 9.82", "O 9.58 6.93 9.80", "O 9.56 9.60 9.79", "O 6.72 1.39 9.78", "O 6.73 4.11 9.78", "Ti 5.70 5.59 9.70", "Ti 5.70 10.92 9.70", "Ti 8.13 8.26 9.61", "O 1.44 6.68 9.60", "O 1.43 9.82 9.60", "O 10.96 5.42 7.93", "O 10.97 0.11 7.93", "O 5.41 5.51 7.92", "O 5.40 0.01 7.91", "O 8.20 8.26 7.87", "Sr 0.17 8.24 7.86", "O 8.27 2.75 7.84", "Sr 10.85 2.75 7.80", "Sr 2.81 10.85 7.76", "Sr 2.81 5.64 7.76", "Sr 5.60 2.74 7.76", "O 2.77 8.26 7.73", "Sr 8.26 5.44 7.72", "Sr 8.27 0.04 7.71", "Ti 2.85 8.24 5.98", "O 9.62 9.65 5.97", "O 9.62 6.91 5.97", "Ti 8.25 2.73 5.94", "O 6.85 4.15 5.94", "Ti 2.77 2.69 5.93", "O 4.12 4.13 5.93", "O 4.12 1.41 5.93", "O 6.85 1.38 5.92", "O 1.36 4.14 5.92", "O 1.34 9.66 5.92", "O 1.37 1.40 5.91", "O 1.33 6.87 5.91", "Ti 0.06 5.48 5.91", "Ti 0.01 10.95 5.91", "O 9.60 4.16 5.89", "O 9.61 1.39 5.88", "Ti 5.52 10.90 5.88", "Ti 5.46 5.51 5.88", "Ti 8.22 8.18 5.87", "O 6.92 9.69 5.85", "O 6.92 6.84 5.84", "O 4.10 9.71 5.79", "O 4.10 6.82 5.78"]}, "run_times": ["r²SCAN+rVV10 relaxation of the starting surface in our DFT code, with other functionals' single points (104 atoms): 1,175 s on 16 vCPUs (Intel Xeon).", "r²SCAN+rVV10 relaxations of a gas in our DFT code, with other functionals' single points, 4 runs (2 to 3 atoms): 143 to 800 s each on 8 vCPUs (AMD EPYC).", "relaxations with the treatment undone, on the learned potential PET-MAD-S (1.6): 156 s on 16 vCPUs (AMD EPYC 9755).", "HSE06 single points in our DFT code, from r²SCAN+rVV10's states, 2 runs (104 atoms): 46 to 51 s each on one H100.", "basin hopping on the learned potentials PET-MAD-XS and PET-MAD-S (1.6), 3 runs (104 atoms): 868 to 932 s each on 16 vCPUs (AMD EPYC, Intel Xeon).", "r²SCAN+rVV10 relaxations of a coverage's candidates in our DFT code, with other functionals' single points, 2 runs (104 atoms): 1,659 to 3,155 s each on 16 vCPUs (AMD EPYC 9755).", "relaxations with a learned potential, and not DFT (104 atoms): 3 s on one shared H100."]}